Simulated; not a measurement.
{"formula": "Cs2Hg2UTe4", "space_group": "P2/m", "property": "refractive index and optical absorption", "method": {"name": "r²SCAN+rVV10 by independent particles, moved to HSE06's gap, without excitons, local fields, phonons or spin–orbit coupling", "program": "dft", "known_error": "We have no test on magnets, and in our tests on 54 other crystals with direct gaps over 1.2 eV, it missed the refractive index measured below the gap by 3% on average."}, "notes": ["Spin–orbit coupling, which is left out, splits a partly filled f shell, and may change the gap and this spectrum markedly.", "The onsets share the error of HSE06's gap. We have no test on such magnets, and in our tests on four magnetic dioxides of actinides HSE06 missed the measured gap by 0.3 eV on average.", "Coordinates of k are in the reciprocal axes of the conventional cell.", "The remaining notes are on the crystal's structure and ground state.", "A partly filled 5f shell has several states in r²SCAN, and a calculation can end in one that is up to 0.1 eV per atom above the lowest, with another gap and another ranking of the magnetic orders. An order of the 5f electrons can distort a crystal far more here than it really does: in our tests it strained a cubic one by 3.5%.", "The ground state's moments on uranium are the spins alone, without the orbital moments that spin–orbit coupling brings. The real moments on uranium, and their order, may be quite different, or they may vanish.", "Spin–orbit coupling, which is left out, splits the 5f bands of uranium, and may change the band gap markedly.", "With moments on an open 5f shell, the gap in r²SCAN+rVV10 was typically one to two thirds of HSE06's in our tests, both without spin–orbit coupling, which may narrow them.", "r²SCAN+rVV10 can choose the wrong magnetic order, or give one to a crystal that really has none."], "caution": "Some of these results are doubtful; see the notes after them.", "values": {"refractive_index_at_long_wavelengths": 2.71, "electronic_permittivity": 7.33, "refractive_index_at_589_nm": 3.46, "refractive_index_at_589_nm_by_polarisation": {"nearly perpendicular to the bc plane": 2.73, "along b": 3.4, "at 4° from c": 4.13}, "birefringence_at_long_wavelengths": 0.498, "birefringence_at_589_nm": 1.402, "abbe_number": null, "onset_of_direct_absorption_at_1_per_μm_eV": 1.94, "onset_above_band_gap_eV": 0.61, "onset_of_direct_absorption_at_10_per_μm_eV": 2.22, "direct_absorption_at_589_nm_per_μm": 4.2, "efficiency_of_an_ideal_solar_cell_0.5_μm_thick_by_direct_absorption_percent": 17.7}, "structure": {"cell": {"a": 8.934, "b": 4.485, "c": 9.676, "beta": 115.85}, "sites": [["Cs", "2m", 0.3991, 0, 0.753], ["Hg", "2n", 0.0397, 0.5, 0.3793], ["U", "1a", 0, 0, 0], ["Te", "2m", 0.2289, 0, 0.3375], ["Te", "2n", 0.2183, 0.5, 0.9573]], "relaxed_in": "r²SCAN+rVV10", "starting_structure": "a calculated one from the Alexandria database"}, "ground_state": {"method": "r²SCAN+rVV10", "program": "dft", "energy_above_hull_meV_per_atom": 1, "magnetic_order": "ferromagnetic", "kind_of_order_is_decided_in_this_method": false}, "notes_on_the_results": {"notes": ["Every transition is moved up by 0.93 eV, which makes the least direct gap 1.59 eV, as in HSE06. The band gap in HSE06 is 1.33 eV, and without a phonon or the flip of a spin nothing is absorbed between the two.", "The transition across r²SCAN+rVV10's least direct gap, at a point near k = (0.33, 0, 0.2), is weak: its Kane energy 2|p|²/m is 0.01 eV, as a mean over polarisations. The first transition at that point whose mean Kane energy is 1 eV or more lies 1.54 eV higher.", "Direct absorption that is under 1 per μm, but can still matter in a thick piece, begins at the least direct gap of 1.59 eV.", "Some polarisation reaches 1 per μm at 1.70 eV, and at 2.19 eV all of them do, a spread of 0.50 eV. The first polarisation lies at 33° from b and the last nearly perpendicular to the bc plane, 87° apart. In between, the strongest absorption falls back to 0.88 per μm, at 1.90 eV.", "Up to 9 eV, the mean ε₂, smoothed by 0.1 eV, has peaks of 8.0 at 3.2 eV and 7.3 at 5.4 eV.", "Light of 589 nm lies above the direct gap, so the index there is the real part of a complex one, which we haven't tested and which can change fast with the wavelength. The mean index rises by 0.0953 from 656 to 486 nm, for an Abbe number of 25.9, which doesn't count, since the crystal absorbs at or near those wavelengths.", "Sunlight (AM1.5G) offers 35.3 mA/cm² above the band gap of 1.33 eV, of which a film 500 nm thick on a mirror, with no reflection at its front, absorbs 18.9 by direct transitions. With only the radiative loss of a perfect absorber with that gap, a film's efficiency would be 17.7%. That is as uncertain as the absorption near the edge.", "The shift exceeds the gap that it corrects, so the strength of the absorption near the edge is uncertain. Where that absorption is strong, the index is uncertain too, even at long wavelengths. In a magnet one shift for all transitions is crude, and those within an ion's own shell, which colour many such crystals, are missing. With uranium, spin–orbit coupling could lower the edge by anything from almost nothing to about 1.2 eV, and no value from this spectrum is corrected for that. If p, d or f levels of Hg, uranium and Te form a band edge, spin–orbit coupling mixes them, which can brighten a weak or forbidden transition, though not one that parity forbids, and can shrink the spread between polarisations. r²SCAN+rVV10 misplaces the f levels of uranium, so the transitions from or to them are unreliable.", "The remaining notes are on the crystal's structure and ground state.", "The crystal's relaxation began in space group C2/m with 9 atoms in the primitive cell, and didn't keep that symmetry.", "The magnetic order is undecided, since an order that lay near or below parallel spins in rougher runs has no final run on this structure."]}, "run_times": {"this_property": ["HSE06 single point with band energies (9 atoms, 30 k-points, bands at 9 k-points, spin-polarised): 72 min on 16 vCPUs (Intel Xeon).", "PBEsol+U single point, 2 runs (9 atoms, 12 k-points, spin-polarised): 26 s to 4.7 min each on 4 vCPUs (Intel Xeon).", "PBEsol+U search for the lowest filling of the orbitals (9 atoms, 12 k-points, spin-polarised, light settings): 8.9 min on 4 vCPUs (Intel Xeon).", "HSE06 single point with band energies, with its SCF unconverged, 2 runs (9 atoms, 30 k-points, bands at 9 k-points, spin-polarised): 1.8 to 2.3 min each on 16 vCPUs.", "r²SCAN+rVV10 single point with independent-particle optics, 2 runs (9 atoms, 112 k-points, spin-polarised): 11 min (1 k-point for the optics, 29 empty bands) and 16 min (71 empty bands, k·p interpolation between the k-points) on 16 vCPUs.", "Together these used 28 vCPU-hours."]}}